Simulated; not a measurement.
{"formula": "Gd2O2Te", "space_group": "I4/mmm", "property": "Bader charges", "method": {"name": "r²SCAN, with Bader's analysis of the density", "program": "our DFT code", "known_error": "In our tests on over 100 crystals, our DFT code's and VASP's mean charges of an element differed by 0.01 e in the median, and by about 0.3 e at most, in perchlorates, where our DFT code's match a calculation with all the electrons."}, "notes": ["A Bader charge is not an oxidation state: in a salt it's usually smaller, and in an alloy it also counts how the atoms share the space.", "Our own script averages the atoms' charges, and gives any maximum of the density on a bond between two like atoms of a non-metal or metalloid to those atoms.", "The values leave out spin–orbit coupling.", "The remaining notes are on the crystal's structure and ground state.", "The gap in r²SCAN is typically 20 to 30% too narrow, by our tests.", "r²SCAN can choose the wrong magnetic order, or give one to a crystal that really has none."], "caution": "The crystal's structure or ground state is in some doubt; see the notes after the results.", "structure": {"cell": {"a": 3.963, "c": 12.617}, "sites": [["Gd", "4e", 0, 0, 0.3388], ["O", "4d", 0, 0.5, 0.25], ["Te", "2a", 0, 0, 0]], "relaxed_in": "r²SCAN", "starting_structure": "a measured one from the Crystallography Open Database"}, "values": {"mean_charges_e": {"Gd": 2.04, "O": -1.37, "Te": -1.33}, "mean_basin_volumes_Å3": {"Gd": 16.1, "O": 13.0, "Te": 41.0}}, "ground_state": {"method": "r²SCAN", "program": "our DFT code", "energy_above_hull_meV_per_atom": 0, "magnetic_order": "antiferromagnetic"}, "notes_on_the_results": {"notes": ["The remaining notes are on the crystal's structure and ground state.", "In rougher runs, whose k-points may differ, another magnetic order has nearly the lowest one's energy, and a gap in r²SCAN that is about 0.3 eV narrower."]}, "run_times": {"this_property": ["Our DFT code, r²SCAN single point with Bader charges (10 atoms, 200 k-points, spin-polarised): 58 s on 4 vCPUs (AMD EPYC)."]}}